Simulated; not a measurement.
{"title": "In (adatom) + Sb (top layer) → In (top layer) + Sb (adatom), on Si(001)-2×1, with its top layer of Sb, with its path", "sort": "an adatom's exchange into the top layer", "process": "epitaxy on Si from the vapour, or its doping, pretreatment or contamination", "equation": "In (adatom) + Sb (top layer) → In (top layer) + Sb (adatom)", "surface": "Si(001)-2×1, with its top layer of Sb: rows of dimers, eight to a cell. It is clean. Before the step it holds one adatom, in the lowest place that was found outside the top layer. The displaced atom ends wherever the lowest path that was found leaves it, which needn't be its own lowest place.", "series": [{"series": "an adatom's exchange into the top layer, as the dopant changes (crystal: Si; face: (001)-2×1; cover: none; top layers: with its top layer of Sb)", "what_changes": "the dopant", "here": "In"}, {"series": "an adatom's exchange into the top layer, as the top layers change (dopant: In; crystal: Si; face: (001)-2×1; cover: none)", "what_changes": "the top layers", "here": "with its top layer of Sb"}], "method": {"slab": "The slab has 7 atomic layers, and was built at the bulk's r²SCAN+rVV10 lattice constants. Its lowest two layers are held, as is the underside's ending of H. The top's reconstruction and cover were chosen, and weren't tested against others. For this record DFT relaxed all but the 64 held atoms of the slab's 145 (InSi₉₆Sb₁₆H₃₂), in a periodic cell of 15.37 by 15.37 Å at 90° (2.36 nm²) that is 25 Å high.", "dft": "Plane-wave PAW DFT in our DFT code, with a cutoff of 510 eV (around which the plane waves fade out), the single k-point (0.25, 0.25), Gaussian smearing of 0.02 eV and a dipole correction. Structures were converged on r²SCAN+rVV10's own forces, to 0.03 eV/Å unless a doubt says otherwise, by our optimiser, in which a learned potential only chooses the next point. Each energy is then a single point with a search for lower electronic states, magnetic ones included. The values in HSE06-D3(BJ), rev-vdW-DF2 and RPBE are such single points on r²SCAN+rVV10's structures, and not those methods' own minima or saddles. RPBE has no dispersion term, so can put a state that dispersion binds, as it does a large adsorbed molecule, far too high.", "search": "Paths were searched with the potential PET-MAD (PET-MAD-S 1.6, learned from r²SCAN without spin), with D3(BJ) added. It relaxed 30 chains of images to 6 given ends, and found 28 paths, repeats included. 3 of the lowest paths were then tried in DFT. The record gives one that runs downhill from the gas if there is one, and otherwise the lowest, preferring those without side reactions. Each saddle has a negative curvature in DFT, and was followed down on both sides. A lower path, or another reaction altogether, may exist.", "zero_point_terms": "They are harmonic, from the vibrations of 8 atoms at and around the reacting bonds, with all the others held. Each is for r²SCAN+rVV10's own states, and needn't suit a method whose value is between others.", "warnings": "The optimiser's points go through the program's interface for dynamics, which can warn of a trajectory's energy whenever the search jumps to an unrelated structure. A real change of electronic state at a given structure shows against its single point, and is then listed as a doubt."}, "known_errors": ["This sort of step hasn't been checked against measurements. Where 17 of our saddles' energies from the gas were set against experiments, mostly for small molecules on silicon and metals, r²SCAN+rVV10 was off by 0.38 eV on average (70% of their mean size), and too low in 16. On the same structures the error was 0.30 eV (55%) in rev-vdW-DF2, 0.28 eV (51%) in RPBE.", "In 94 random steps of this kind, a second search with two to four times the tries found a path more than 0.1 eV lower, or one with no barrier, in 6, where barriers averaged 1.0 eV. Six slower ones hadn't ended, and neither search can find a mechanism that wasn't among its routes.", "On our structures, mostly of non-metals, VASP's single points repeated 133 of r²SCAN+rVV10's barriers to 0.008 eV on average (1% of their mean size), and 159 reaction energies to 0.012 eV (1%). A finer k-mesh moved such values by under 0.01 eV on average (under 1%), and by 0.17 eV at most.", "Energies are electronic ones, extrapolated to no smearing, with no zero-point, thermal or entropy terms and no spin–orbit coupling. They hold for this slab and coverage, and the slab's size wasn't varied for this case."], "doubts": ["Some of these results are doubtful; see the notes after them."], "reacting_bonds": {"site_and_mechanism": "the In adatom takes a top Sb atom's place, and pushes it out onto the surface"}, "outcome": "6 saddles were found on the path.", "values": [{"quantity": "barrier", "definition": "The energy of saddle 6 less that of the surface before the step. It's the path's largest rise from a minimum to a later saddle.", "eV": {"r²SCAN+rVV10": 1.14, "HSE06-D3(BJ)": 1.3, "rev-vdW-DF2": 1.29, "RPBE": 1.32}, "agreement": "The slab's 3 methods with dispersion span 0.16 eV, or 14% of r²SCAN+rVV10's value.", "zero_point_term_to_add_eV": {"r²SCAN+rVV10": 0.0}}, {"quantity": "reverse barrier", "definition": "The energy of saddle 1 less that of intermediate 4. It's the largest such rise on the way back from the path's end. In HSE06-D3(BJ) and RPBE, another of the path's saddles or minima gives a larger value, which is the one given.", "eV": {"r²SCAN+rVV10": 0.51, "HSE06-D3(BJ)": 0.52, "rev-vdW-DF2": 0.37, "RPBE": 0.22}, "agreement": "The slab's 3 methods with dispersion span 0.15 eV, or 29% of r²SCAN+rVV10's value.", "zero_point_term_to_add_eV": {"r²SCAN+rVV10": -0.01}}, {"quantity": "reaction energy", "definition": "The energy of the path's end less that of the surface before the step. It's negative where the step releases energy. The product is the minimum in which this path ends, and may not be the lowest.", "eV": {"r²SCAN+rVV10": 1.03, "HSE06-D3(BJ)": 1.2, "rev-vdW-DF2": 1.26, "RPBE": 1.19}, "agreement": "The slab's 3 methods with dispersion agree on the sign, and span 0.23 eV, or 22% of r²SCAN+rVV10's value. RPBE, without dispersion, has the same sign as r²SCAN+rVV10.", "zero_point_term_to_add_eV": {"r²SCAN+rVV10": 0.01}}, {"quantity": "reaction energy to the lowest product found", "definition": "The same equation's energy, to the lowest product of a separate search over sites and conformers, which a learned potential proposed and DFT relaxed. No path to that product was calculated. This case's series take this value. In it Sb15 is bonded to In145 and Sb16; In145 is bonded to Si27, Si31 and Sb15.", "eV": {"r²SCAN+rVV10": 0.58, "HSE06-D3(BJ)": 0.73, "rev-vdW-DF2": 0.85, "RPBE": 0.75}, "agreement": "The slab's 3 methods with dispersion agree on the sign, and span 0.27 eV, or 47% of r²SCAN+rVV10's value. RPBE, without dispersion, has the same sign as r²SCAN+rVV10."}], "rate_constants": {"about": "log₁₀ of rates in s⁻¹ over one saddle at one site, by harmonic transition-state theory. Each takes its method's energies, and r²SCAN+rVV10's quantum vibrations of the atoms that the zero-point terms cover, with those under 50 cm⁻¹ raised to that. The spread is that of the methods with dispersion. It isn't the whole error, since tunnelling, other paths, anharmonic motion and the other atoms' entropy are left out. None is given where a barrier is too low for the theory, or from a molecule that the method binds by under 3kT. They haven't been checked against measurements, and aren't rates of growth or etching.", "tables": [{"of": "From the surface before the step over saddle 6.", "rates": [{"celsius": 400, "log10_per_second": {"r²SCAN+rVV10": 3.3, "HSE06-D3(BJ)": 2.1, "rev-vdW-DF2": 2.2, "RPBE": 1.9}, "spread_in_decades": 1.2}, {"celsius": 600, "log10_per_second": {"r²SCAN+rVV10": 5.3, "HSE06-D3(BJ)": 4.4, "rev-vdW-DF2": 4.4, "RPBE": 4.2}, "spread_in_decades": 0.9}, {"celsius": 800, "log10_per_second": {"r²SCAN+rVV10": 6.5, "HSE06-D3(BJ)": 5.7, "rev-vdW-DF2": 5.8, "RPBE": 5.6}, "spread_in_decades": 0.8}, {"celsius": 1000, "log10_per_second": {"r²SCAN+rVV10": 7.3, "HSE06-D3(BJ)": 6.7, "rev-vdW-DF2": 6.7, "RPBE": 6.6}, "spread_in_decades": 0.6}]}, {"of": "Backwards from intermediate 4 over saddle 1.", "rates": [{"celsius": 400, "log10_per_second": {"r²SCAN+rVV10": 8.6, "HSE06-D3(BJ)": 8.7, "rev-vdW-DF2": 9.7, "RPBE": 10.9}, "spread_in_decades": 1.1}, {"celsius": 600, "log10_per_second": {"r²SCAN+rVV10": 9.5, "HSE06-D3(BJ)": 9.5, "rev-vdW-DF2": 10.3, "RPBE": 11.3}, "spread_in_decades": 0.8}, {"celsius": 800, "log10_per_second": {"r²SCAN+rVV10": 10.0, "HSE06-D3(BJ)": 10.1, "rev-vdW-DF2": 10.7, "RPBE": 11.5}, "spread_in_decades": 0.7}, {"celsius": 1000, "log10_per_second": {"r²SCAN+rVV10": 10.4, "HSE06-D3(BJ)": 10.4, "rev-vdW-DF2": 11.0, "RPBE": 11.6}, "spread_in_decades": 0.6}]}]}, "notes": ["HSE06-D3(BJ)'s values are less sure, since the program warned of the surface before the step, saddle 2, saddle 3 and intermediate 4 (gap may close, dispersion reference change).", "rev-vdW-DF2's values are less sure, since the program warned of the surface before the step (unconfirmed state).", "RPBE's values are less sure, since the program warned of the surface before the step (unconfirmed state)."], "states": {"about": "All of these are r²SCAN+rVV10's, unless a key names another method. An atom's number is its place in the cell, and a bonded neighbour is any atom within about 1.3 times the sum of the covalent radii, which at a saddle can be a mere contact. Energies count from the surface before the step, with any arriving gas far away. An imaginary wavenumber is from DFT's curvature along a direction that the optimiser's model gave, so its size is a lower limit. Bader's charges are left out where their basins were doubtful, and on a slab with covalent bonds between like atoms, where their signs can mislead. Löwdin's are on another scale, and are too positive by the electrons that their orbitals miss, as their mean shows. Atoms' moments are Hirshfeld's. A slab's gap and edges are those of the whole thin slab at its k-points, surface states and underside included, so they aren't the material's own. Those points omit Γ, so they can overstate even the slab's gap, and serve only to compare states. The dipole is the whole cell's, and is positive where its positive end is on top.", "in_order": [{"state": "the surface before the step", "is": "a minimum", "energy_eV": 0.0, "bonded_neighbours_Å": {"In145": "Sb15 3.19, Sb14 3.20", "Sb3": "Si31 2.58, Si19 2.58, Sb4 2.95"}, "loewdin_charges_e": {"In145": 0.09, "Sb3": 0.1, "mean of all atoms": 0.04}, "moments_muB": {"cell": 1.0, "In145": 0.19, "Sb13": 0.17, "Sb16": 0.16, "Sb14": 0.12}, "gap_eV": {"r²SCAN+rVV10": 0.37, "HSE06-D3(BJ)": 0.56}, "band_edges_from_the_vacuum_eV": {"r²SCAN+rVV10": {"highest_filled": -4.23, "lowest_empty": -3.86}, "HSE06-D3(BJ)": {"highest_filled": -4.24, "lowest_empty": -3.69}}, "dipole_e_Å": 0.02}, {"state": "the path's start", "is": "a minimum", "energy_eV": 0.0}, {"state": "saddle 1", "is": "a saddle", "energy_eV": 0.53, "imaginary_wavenumber_per_cm": 13, "bonded_neighbours_Å": {"In145": "Sb3 3.13, Sb15 3.16", "Sb3": "Si31 2.57, Si19 2.60, Sb4 2.93, In145 3.13"}, "loewdin_charges_e": {"In145": 0.11, "Sb3": 0.13, "mean of all atoms": 0.04}, "moments_muB": {"cell": 1.0, "In145": 0.28}, "gap_eV": {"r²SCAN+rVV10": 0.29, "HSE06-D3(BJ)": 0.43}, "dipole_e_Å": 0.08, "other_bonds_since_the_reactants": "Sb14–In145 parted"}, {"state": "intermediate 1", "is": "a minimum", "energy_eV": 0.47, "other_bonds_since_the_reactants": "Sb4–In145 and Sb16–In145 formed, and Sb14–In145 parted"}, {"state": "saddle 2", "is": "a saddle", "energy_eV": 0.5, "imaginary_wavenumber_per_cm": 101, "bonded_neighbours_Å": {"In145": "Sb4 3.15, Sb16 3.31, Sb3 3.36, Sb15 3.46", "Sb3": "Si19 2.56, Si31 2.57, Sb4 3.07, In145 3.36"}, "loewdin_charges_e": {"In145": 0.13, "Sb3": 0.05, "mean of all atoms": 0.04}, "moments_muB": {"cell": 1.0, "In145": 0.19, "Sb3": 0.12}, "gap_eV": {"r²SCAN+rVV10": 0.22, "HSE06-D3(BJ)": 0.36}, "dipole_e_Å": 0.1, "other_bonds_since_the_reactants": "Sb4–In145 and Sb16–In145 formed, and Sb14–In145 parted"}, {"state": "intermediate 2", "is": "a minimum", "energy_eV": 0.14, "other_bonds_since_the_reactants": "Sb4–In145 and Sb16–In145 formed, and Sb3–Sb4 and Sb14–In145 parted"}, {"state": "saddle 3", "is": "a saddle", "energy_eV": 0.16, "imaginary_wavenumber_per_cm": 47, "bonded_neighbours_Å": {"In145": "Sb3 3.13, Sb4 3.14", "Sb3": "Si19 2.55, Si31 2.55, In145 3.13"}, "loewdin_charges_e": {"In145": 0.08, "Sb3": 0.03, "mean of all atoms": 0.04}, "moments_muB": {"cell": 1.0, "Sb4": 0.26, "Sb3": 0.25}, "gap_eV": {"r²SCAN+rVV10": 0.36, "HSE06-D3(BJ)": 0.63}, "dipole_e_Å": 0.0, "other_bonds_since_the_reactants": "Sb4–In145 formed, and Sb3–Sb4 and Sb14–In145 parted"}, {"state": "intermediate 3", "is": "a minimum", "energy_eV": 0.02, "other_bonds_since_the_reactants": "Sb3–In145 and Sb4–In145 formed, and Sb3–Sb4 and Sb14–In145 parted"}, {"state": "saddle 4", "is": "a saddle", "energy_eV": 0.1, "imaginary_wavenumber_per_cm": 35, "bonded_neighbours_Å": {"In145": "Sb4 2.90, Sb3 2.90", "Sb3": "Si31 2.57, Si19 2.58, In145 2.90"}, "loewdin_charges_e": {"In145": 0.17, "Sb3": 0.04, "mean of all atoms": 0.04}, "moments_muB": {"cell": 1.0, "In145": 0.45, "Sb4": 0.16, "Sb3": 0.16}, "gap_eV": {"r²SCAN+rVV10": 0.75, "HSE06-D3(BJ)": 0.97}, "dipole_e_Å": -0.02, "other_bonds_since_the_reactants": "Sb3–In145 and Sb4–In145 formed, and Sb3–Sb4, Sb14–In145 and Sb15–In145 parted"}, {"state": "intermediate 4", "is": "a minimum", "energy_eV": 0.02, "bonded_neighbours_Å": {"In145": "Sb3 2.88, Sb4 2.88, Sb7 3.54", "Sb3": "Si31 2.57, Si19 2.58, In145 2.88"}, "loewdin_charges_e": {"In145": 0.12, "Sb3": 0.05, "mean of all atoms": 0.04}, "moments_muB": {"cell": 1.0, "In145": 0.38, "Sb4": 0.15, "Sb3": 0.15}, "gap_eV": {"r²SCAN+rVV10": 0.62, "HSE06-D3(BJ)": 0.82}, "dipole_e_Å": -0.01, "other_bonds_since_the_reactants": "Sb3–In145, Sb4–In145 and Sb7–In145 formed, and Sb3–Sb4, Sb14–In145 and Sb15–In145 parted"}, {"state": "saddle 5", "is": "a saddle", "energy_eV": 0.83, "imaginary_wavenumber_per_cm": 36, "bonded_neighbours_Å": {"In145": "Si19 2.69, Si31 3.07, Sb3 2.70, Sb4 2.78", "Sb3": "Si31 2.64, In145 2.70, Sb2 3.27"}, "loewdin_charges_e": {"In145": 0.13, "Sb3": 0.07, "mean of all atoms": 0.04}, "moments_muB": {"cell": 1.0, "Sb3": 0.51}, "gap_eV": {"r²SCAN+rVV10": 0.64, "HSE06-D3(BJ)": 0.93}, "dipole_e_Å": -0.08, "other_bonds_since_the_reactants": "Sb2–Sb3, Sb3–In145, Sb4–In145, Si19–In145 and Si31–In145 formed, and Sb3–Sb4, Sb3–Si19, Sb14–In145 and Sb15–In145 parted"}, {"state": "intermediate 5", "is": "a minimum", "energy_eV": 0.72, "other_bonds_since_the_reactants": "Sb2–Sb3, Sb3–In145, Sb4–In145, Si19–In145 and Si31–In145 formed, and Sb3–Sb4, Sb3–Si19, Sb14–In145 and Sb15–In145 parted"}, {"state": "saddle 6", "is": "a saddle", "energy_eV": 1.14, "imaginary_wavenumber_per_cm": 42, "bonded_neighbours_Å": {"In145": "Si19 2.53, Si31 2.60, Sb3 2.84, Sb4 2.98", "Sb3": "In145 2.84, Sb2 2.94"}, "loewdin_charges_e": {"In145": -0.03, "Sb3": 0.06, "mean of all atoms": 0.04}, "moments_muB": {"cell": 1.0, "Sb3": 0.57}, "gap_eV": {"r²SCAN+rVV10": 0.48, "HSE06-D3(BJ)": 0.79}, "dipole_e_Å": -0.11, "other_bonds_since_the_reactants": "Sb2–Sb3, Sb3–In145, Sb4–In145, Si19–In145 and Si31–In145 formed, and Sb3–Sb4, Sb3–Si19, Sb3–Si31, Sb14–In145 and Sb15–In145 parted"}, {"state": "the path's end", "is": "a minimum", "energy_eV": 1.03, "bonded_neighbours_Å": {"In145": "Si19 2.54, Si31 2.54, Sb3 2.92, Sb4 3.10", "Sb3": "Sb2 2.88, In145 2.92"}, "loewdin_charges_e": {"In145": -0.02, "Sb3": 0.02, "mean of all atoms": 0.04}, "moments_muB": {"cell": 1.0, "Sb3": 0.78}, "gap_eV": {"r²SCAN+rVV10": 0.69, "HSE06-D3(BJ)": 1.04}, "dipole_e_Å": -0.11, "other_bonds_since_the_reactants": "Sb2–Sb3, Sb3–In145, Sb4–In145, Si19–In145 and Si31–In145 formed, and Sb3–Sb4, Sb3–Si19, Sb3–Si31, Sb14–In145 and Sb15–In145 parted"}]}, "structures": {"about": "Positions in Å of the reacting groups and the atoms that hold them, with the vacuum along +z. The slab is periodic in its plane, so two bonded atoms may be printed a cell apart. The minima and saddles are r²SCAN+rVV10's.", "the path's start": "Sb2 3.39 -0.01 15.41; Sb3 8.15 -0.01 15.41; Sb4 11.10 -0.01 15.43; Sb14 3.37 -3.84 15.43; Sb15 8.18 -3.84 15.42; Sb16 11.36 -3.85 15.44; Si19 7.79 1.93 13.74; Si31 7.79 -1.94 13.74; In145 5.77 -2.33 16.88", "saddle 1": "Sb2 3.41 0.00 15.43; Sb3 8.18 -0.02 15.40; Sb4 11.11 0.01 15.45; Sb14 3.41 -3.84 15.43; Sb15 8.19 -3.82 15.41; Sb16 11.11 -3.86 15.44; Si19 7.79 1.95 13.74; Si31 7.76 -1.93 13.72; In145 8.39 -1.89 17.90", "saddle 2": "Sb2 3.42 0.00 15.43; Sb3 8.02 0.05 15.41; Sb4 11.09 -0.05 15.43; Sb14 3.40 -3.84 15.43; Sb15 8.11 -3.84 15.40; Sb16 11.06 -3.81 15.44; Si19 7.76 1.96 13.74; Si31 7.79 -1.90 13.74; In145 9.71 -1.78 17.67", "saddle 3": "Sb2 3.51 0.00 15.41; Sb3 7.33 0.01 15.43; Sb4 11.84 0.01 15.45; Sb14 3.40 -3.84 15.42; Sb15 8.13 -3.84 15.42; Sb16 11.08 -3.84 15.43; Si19 7.73 1.91 13.77; Si31 7.71 -1.89 13.76; In145 9.57 -1.18 17.27", "saddle 4": "Sb2 3.43 0.00 15.41; Sb3 7.09 0.00 15.38; Sb4 12.13 0.00 15.38; Sb14 3.40 -3.84 15.42; Sb15 8.13 -3.82 15.43; Sb16 11.08 -3.82 15.43; Si19 7.71 1.90 13.76; Si31 7.71 -1.90 13.76; In145 9.61 0.00 16.80", "saddle 5": "Sb2 3.31 -0.02 15.42; Sb3 6.51 -0.59 15.81; Sb4 11.84 0.05 15.43; Sb14 3.39 -3.84 15.43; Sb15 8.14 -3.91 15.46; Sb16 11.09 -3.83 15.44; Si19 7.82 1.88 13.79; Si31 7.61 -1.98 13.85; In145 9.07 0.19 15.47", "saddle 6": "Sb2 3.57 -0.03 15.24; Sb3 5.94 -1.12 16.60; Sb4 11.15 0.00 15.53; Sb14 3.39 -3.84 15.44; Sb15 8.14 -3.85 15.43; Sb16 11.09 -3.84 15.44; Si19 7.77 1.99 13.73; Si31 7.74 -1.97 13.73; In145 8.18 0.05 15.31", "the path's end": "Sb2 3.57 0.00 15.15; Sb3 5.67 -0.07 17.12; Sb4 11.02 0.00 15.56; Sb14 3.42 -3.85 15.43; Sb15 8.12 -3.87 15.43; Sb16 11.07 -3.85 15.44; Si19 7.75 1.99 13.73; Si31 7.76 -1.99 13.72; In145 7.94 0.00 15.29"}, "notes_on_the_results": {"doubts": ["The program warned of the electronic state or energy of the surface before the step (unconfirmed state).", "The program warned of the electronic state or energy of the path's start (unconfirmed state).", "The program warned of the electronic state or energy of saddle 1 (unconfirmed state).", "The program warned of the electronic state or energy of intermediate 1 (unconfirmed state).", "The program warned of the electronic state or energy of saddle 2 (unconfirmed state).", "The program warned of the electronic state or energy of intermediate 2 (unconfirmed state).", "The program warned of the electronic state or energy of saddle 3 (unconfirmed state).", "The program warned of the electronic state or energy of saddle 5 (unconfirmed state).", "The program warned of the electronic state or energy of intermediate 5 (unconfirmed state).", "The program warned of the electronic state or energy of saddle 6 (unconfirmed state).", "The program warned of the electronic state or energy of the path's end (unconfirmed state)."]}, "run_times": ["relaxations with the learned potential PET-MAD and D3(BJ), 5 runs (145 atoms): 36 to 423 s each on 8 vCPUs (AMD EPYC).", "r²SCAN+rVV10 relaxation in our DFT code, with the learned potential PET-MAD choosing the steps, 6 runs (145 atoms): 304 to 696 s each on 16 vCPUs (AMD EPYC, Intel Xeon).", "r²SCAN+rVV10 single point in our DFT code, with a search for lower electronic states, 19 runs (145 atoms): 189 to 1,160 s each on 16 vCPUs (AMD EPYC, Intel Xeon).", "search for the step's paths with the learned potential PET-MAD and D3(BJ) (145 atoms): 6,332 s on 16 vCPUs (AMD EPYC).", "r²SCAN+rVV10 search for saddles and their ends in our DFT code, with the learned potential PET-MAD choosing the steps (145 atoms): 8,859 s on 16 vCPUs (AMD EPYC).", "rev-vdW-DF2 single point in our DFT code, with a search for lower electronic states, 3 runs (145 atoms): 154 to 403 s each on 16 vCPUs (AMD EPYC).", "RPBE single point in our DFT code, with a search for lower electronic states, 3 runs (145 atoms): 108 to 327 s each on 16 vCPUs (AMD EPYC, Intel Xeon).", "HSE06-D3(BJ) single point in our DFT code, with a search for lower electronic states, 3 runs (145 atoms): 21 to 22 s each on one H200.", "rev-vdW-DF2 single points on 7 structures in our DFT code, with a search for lower electronic states (145 atoms): 1,113 s on 16 vCPUs (AMD EPYC).", "RPBE single points on 7 structures in our DFT code, with a search for lower electronic states (145 atoms): 947 s on 16 vCPUs (AMD EPYC).", "HSE06-D3(BJ) single points on 7 structures in our DFT code, with a search for lower electronic states (145 atoms): 159 s on one H200.", "r²SCAN+rVV10 force constants by finite differences in our DFT code, 9 runs (145 atoms): 1,663 to 2,710 s each on 16 vCPUs (AMD EPYC)."]}